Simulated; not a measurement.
{"formula": "ZnAl2Te4", "space_group": "I-4", "property": "Raman spectrum", "method": {"name": "harmonic modes at Γ, from force constants by displacements in r²SCAN+rVV10, and Born charges and Raman tensors by perturbation theory in r²SCAN, with Placzek's formula for a powder's areas at 532 nm and 300 K, off resonance", "program": "The DFT code, with our own scripts for the modes, their symmetries and their areas", "known_error": "In our tests on 40 insulators, half of 110 measured Raman lines were met within 1.4%, and nine in ten within 7%; the line of largest area was the one that is measured strongest in 8 of 10 crystals (whose spectra we took from memory), and no efficiency was set against a measured one."}, "notes": ["Strongest means of largest area. Widths aren't calculated, and a narrow line may stand taller.", "Only a few kinds of bond are examined in naming a mode's motion, so it may also stretch others.", "The values leave out spin–orbit coupling.", "The remaining notes are on the crystal's structure and ground state.", "The gap in r²SCAN+rVV10 is typically 20 to 30% too narrow, by our tests.", "With spin–orbit coupling a gap in r²SCAN+rVV10 is usually too narrow, so it needn't be nearer the real one than the gap without."], "caution": "Some of these results are doubtful; see the notes after them.", "values": {"lines_allowed_by_symmetry": 13, "strongest_line_cm-1": 106, "strongest_line_percent_of_area": 60, "strongest_line_efficiency_1e-9_per_cm_per_sr": 3900, "total_efficiency_1e-9_per_cm_per_sr": 6500, "lines": [{"frequency_cm-1": 64, "symmetry": "E", "area_percent_of_strongest": 28, "kinetic_energy_and_motion": "Te 78%, Zn 18%"}, {"frequency_cm-1": 81, "symmetry": "B", "area_percent_of_strongest": 4, "kinetic_energy_and_motion": "Te 62%, Zn 29%"}, {"frequency_cm-1": 88, "symmetry": "E", "area_percent_of_strongest": 11, "kinetic_energy_and_motion": "Te 83%"}, {"frequency_cm-1": 101, "symmetry": "B", "area_percent_of_strongest": 9, "kinetic_energy_and_motion": "Te 92%"}, {"frequency_cm-1": 106, "symmetry": "A", "area_percent_of_strongest": 100, "kinetic_energy_and_motion": "Te 100%"}, {"frequency_cm-1": 133, "symmetry": "A", "area_percent_of_strongest": 6, "kinetic_energy_and_motion": "Te 100%"}, {"frequency_cm-1": 149, "symmetry": "A", "area_percent_of_strongest": 2, "kinetic_energy_and_motion": "Te 100%"}, {"frequency_cm-1": 165, "symmetry": "E", "area_percent_of_strongest": 2, "kinetic_energy_and_motion": "Zn 65%, Te 35%; stretches Zn–Te"}, {"frequency_cm-1": 181, "symmetry": "B", "area_percent_of_strongest": 1, "kinetic_energy_and_motion": "Zn 58%, Te 42%; stretches Zn–Te"}, {"frequency_cm-1": 275, "symmetry": "B", "area_percent_of_strongest": "<1", "kinetic_energy_and_motion": "Al 84%, Te 16%; stretches Al–Te"}, {"frequency_cm-1": 292, "symmetry": "E", "area_percent_of_strongest": "<1", "kinetic_energy_and_motion": "Al 86%; stretches Al–Te"}, {"frequency_cm-1": 321, "symmetry": "E", "area_percent_of_strongest": "<1", "kinetic_energy_and_motion": "Al 90%; stretches Al–Te"}, {"frequency_cm-1": 330, "symmetry": "B", "area_percent_of_strongest": "<1", "kinetic_energy_and_motion": "Al 91%; stretches Al–Te"}], "optical_modes_by_where_symmetry_allows_them": {"Raman": "3A", "Raman and infrared": "5B + 5E"}, "mean_electronic_permittivity": 7.37}, "structure": {"cell": {"a": 6, "c": 11.829}, "sites": [["Zn", "2a", 0, 0, 0], ["Al", "2b", 0, 0, 0.5], ["Al", "2c", 0, 0.5, 0.25], ["Te", "8g", 0.2349, 0.2617, 0.6328]], "relaxed_in": "r²SCAN+rVV10", "starting_structure": "a calculated one from the Materials Project"}, "ground_state": {"method": "r²SCAN+rVV10", "program": "dft", "energy_above_hull_meV_per_atom": 0, "magnetic_order": "none"}, "notes_on_the_results": {"notes": ["In the vibration at 106 cm⁻¹, with the largest move of an atom taken as 0.1 Å, the first-order changes of length include +0.03 to +0.04 Å for Al–Te (2.63 Å long) and +0.04 Å for Zn–Te (2.65 Å long).", "With a least direct gap of only 2.18 eV in r²SCAN+rVV10, the Raman strengths are rough, and in our test a gap of 1.2 eV gave ZnO the wrong strongest line. They grow fast as a gap narrows, so any error in the gap shows in them, and a laser of 2.33 eV that is near the real gap, or above it, gives other strengths, by resonance.", "Polar modes are given at their transverse frequencies, with only the Raman area that is scattered within about 15 cm⁻¹ of those. Their longitudinal and oblique waves scatter at other frequencies, up to 338 cm⁻¹, and are left out of the lines, the total and the shares.", "A separate calculation of its harmonic spectrum, by frozen waves, found no imaginary mode at its own wavevectors."]}, "run_times": {"this_property": ["r²SCAN+rVV10 finite-difference Γ-point phonons with their ground state (7 atoms, 75 k-points): 41 s on 16 vCPUs (AMD EPYC).", "r²SCAN DFPT permittivity and Born charges with their ground state (7 atoms, 75 k-points, 7×7×7 k-mesh for the density and further k-points of its own for the field's response): 25 s on 16 vCPUs (AMD EPYC).", "r²SCAN DFPT Raman tensors and χ⁽²⁾ with their ground state (7 atoms, 4×4×4 k-mesh, 6×6×6 k-mesh for the density and further k-points of its own for the field's response): 11 s on one H100 GPU.", "Together these used 18 vCPU-minutes and 11 s of an H100."]}}